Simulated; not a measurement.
{"formula": "SrCa2Ag4", "space_group": "Immm", "property": "electric field gradients and quadrupole couplings", "method": {"name": "r²SCAN", "program": "dft", "known_error": "In our tests on 74 crystals, 83 quadrupole couplings of various elements lay typically 10% from the measured ones, and within 25% four times in five, though small ones can be far off."}, "notes": ["The gradients are for atoms at rest. Vzz is the tensor's principal value of largest size. A coupling is the size of eQVzz/h, for the isotope's tabulated quadrupole moment Q (Stone, IAEA, INDC(NDS)-0833, 2021). A site's number counts its element's sites in the structure's order."], "caution": "Some of these results are doubtful; see the notes after them.", "values": {"sites": {"Sr": {"Vzz_1e21_V_per_m2": 1.06, "asymmetry": 0.12, "isotope": "87Sr", "quadrupole_coupling_size_MHz": 7.82, "highest_NQR_line_MHz": 1.3}, "Ca": {"Vzz_1e21_V_per_m2": -0.41, "asymmetry": 0.56, "Vzz_axis": "along a", "isotope": "43Ca", "quadrupole_coupling_size_MHz": 0.408, "highest_NQR_line_MHz": 0.085}, "Ag1": {"Vzz_1e21_V_per_m2": 8.77, "asymmetry": 0.35}, "Ag2": {"Vzz_1e21_V_per_m2": 5.75, "asymmetry": 0.44}}}, "structure": {"cell": {"a": 4.101, "b": 4.618, "c": 19.817}, "sites": [["Sr", "2a", 0, 0, 0], ["Ca", "4j", 0.5, 0, 0.3116], ["Ag", "4i", 0, 0, 0.4306], ["Ag", "4j", 0.5, 0, 0.1487]], "relaxed_in": "r²SCAN", "starting_structure": "a calculated one from the Alexandria database"}, "ground_state": {"method": "r²SCAN", "program": "dft", "energy_above_hull_meV_per_atom": 10, "magnetic_order": "none"}, "notes_on_the_results": {"notes": ["At Ca, a coarser mesh of k-points changes the gradient by 5%.", "At Sr, Ag1 and Ag2, a coarser mesh of k-points may change the gradient by up to a quarter, or by 0.04 × 10²¹ V/m² where it is small."]}, "run_times": {"this_property": ["r²SCAN single point with electric field gradients, 2 runs (7 atoms): 12 s (1,024 k-points) and 26 s (2,160 k-points) on 16 vCPUs (AMD EPYC)."]}}